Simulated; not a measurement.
{"formula": "TiCoPtIn", "space_group": "F-43m", "property": "band gap", "method": {"name": "HSE06, without phonons or spin–orbit coupling", "program": "dft", "known_error": "In our tests HSE06 closed several narrow gaps, of up to 0.3 eV, and an optical one of 0.75 eV. A zero can also be false where the real crystal has a lower symmetry."}, "notes": ["The remaining notes are on the crystal's structure and ground state.", "r²SCAN puts the magnetic metals Cr, Fe and Co too low in energy beside many of their compounds, so one that has been made can seem unstable, most of all where that element is among its competing phases.", "r²SCAN can give a metal moments that are too large, or that the real one lacks, and can choose the wrong order."], "caution": "The crystal's structure or ground state is in some doubt; see the notes after the results.", "values": {"band_gap_eV": 0.0}, "structure": {"cell": {"a": 6.291}, "sites": [["Ti", "4a", 0, 0, 0], ["Co", "4c", 0.25, 0.25, 0.25], ["Pt", "4d", 0.75, 0.75, 0.75], ["In", "4b", 0.5, 0.5, 0.5]], "relaxed_in": "r²SCAN", "starting_structure": "a calculated one from the Alexandria database"}, "ground_state": {"method": "r²SCAN", "program": "dft", "energy_above_hull_meV_per_atom": 13, "band_gap_eV": 0.0, "band_gap_with_spin_orbit_eV": 0.0, "magnetic_order": "ferromagnetic", "kind_of_order_is_decided_in_this_method": false}, "notes_on_the_results": {"notes": ["The valence and conduction bands overlap, by at least 0.30 eV.", "It isn't counted as a half-metal in HSE06: the minority spin has a gap of 0.51 eV, but the Fermi level lies at or beyond its upper edge.", "The remaining notes are on the crystal's structure and ground state.", "The magnetic order is undecided, since the lowest states are too close to rank with confidence."]}, "run_times": {"this_property": ["HSE06 single point with band energies (4 atoms, 6×6×6 k-mesh, bands at 2 k-points, spin-polarised): 48 s on 16 vCPUs (Intel Xeon).", "HSE06 single point (4 atoms, 6×6×6 k-mesh, spin-polarised): 62 s on 16 vCPUs (Intel Xeon).", "Together these used 29 vCPU-minutes."]}}